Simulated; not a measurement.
{"formula": "Sr2CaZn2", "space_group": "P4/mbm", "property": "orbital make-up of the electronic states", "method": {"name": "r²SCAN, with Löwdin's projections of the states", "program": "our DFT code", "known_error": "In our tests on 61 crystals, our DFT code and VASP agreed within 0.05 eV on a centre and 1 point on a share nine times in ten, but another choice of orbitals often changes a share by 10 to 60% of itself, and typically moves a centre by 0.1 eV, or by 0.3 for an early metal's d and 0.7 for a metal's p."}, "notes": ["Our DFT code projects the states on free atoms' orbitals, made orthogonal by Löwdin's method, and our own script averages over energy, so counts and shares are approximate.", "A shell's centre is the mean energy of the middle 80% of its filled states, over all its element's atoms, and its marks are the means around their 10% and 90% points. Its count includes its share of the bonds, so a formally empty shell has one too.", "In our tests against measurement (in arXiv:1505.05245 and arXiv:2007.11150), r²SCAN put the d states of Zn and Cd 1.6 to 3.2 eV too high.", "Energies are from the Fermi level, and states are counted down to −17 eV. A shell may have gaps between its marks, so its centre is a mean and needn't be a level. Weight in a distant band can pull a mark far out, and the centre too.", "Densities of states are of both spins, and are converged to about 5%, except beside narrow peaks and in dips. Those at the Fermi level are averaged over about 0.1 eV, so beside a steep edge they take in its tail.", "The rest of the states lies in shells that aren't named, such as most elements' outer s, or in no orbital, as between the atoms. Most metals' empty p shells aren't projected on, so their neighbours' counts and shares take in part of that weight.", "The empty d shells of Sr and Ca are projected on for the shares, and not for the counts.", "The d shells of Sr and Ca are wide enough to take in part of the neighbours' states, so their weight at the Fermi level can be too high."], "structure": {"cell": {"a": 8.282, "c": 4.854}, "sites": [["Sr", "4g", 0.1739, 0.6739, 0], ["Ca", "2b", 0, 0, 0.5], ["Zn", "4h", 0.3883, 0.8883, 0.5]], "relaxed_in": "r²SCAN", "starting_structure": "a calculated one from the Alexandria database"}, "values": {"filled_shells": {"Zn 3d": {"electrons_per_atom": 10.0, "centre_eV": -7.33, "lower_mark_eV": -7.5, "upper_mark_eV": -7.2}}, "states_at_the_fermi_level_per_eV_per_atom": 0.99, "mean_states_per_eV_per_atom_in_ranges_from_the_fermi_level": {"−1.5 to 0 eV": 0.56, "−0.3 to 0 eV": 0.79, "0 to 0.3 eV": 1.17, "0 to 1.5 eV": 0.92}, "shares_at_the_fermi_level_percent": {"Sr 4d": 46, "Ca 3d": 15, "the rest": 39}, "states_at_the_fermi_level_per_eV_per_atom_of_its_element": {"Sr 4d": 1.14, "Ca 3d": 0.76, "Zn 3d": 0.005}}, "ground_state": {"method": "r²SCAN", "program": "our DFT code", "energy_above_hull_meV_per_atom": 44, "magnetic_order": "none"}, "notes_on_the_results": {"notes": ["Within 1.5 eV of the Fermi level the density of states, per eV and atom and averaged over about 0.1 eV, is highest (1.40) at +0.55 eV. It stays above half of that from −0.23 to +0.83 eV. Within 1.5 eV of the Fermi level it is lowest (0.23) at −1.35 eV."]}, "run_times": {"this_property": ["Our DFT code, r²SCAN single point with density of states, 2 runs (10 atoms, 200 k-points, 896-point k-mesh for the density of states): 21 to 26 s each on 16 vCPUs (AMD EPYC).", "Of these, the runs added for the analysis of the shells (methods run: r²SCAN) used 6.9 vCPU-minutes.", "Of these, the runs added for the analysis of the Fermi level (methods run: r²SCAN) used 5.6 vCPU-minutes.", "A calculation may also rest on runs that weren't added for it."]}}